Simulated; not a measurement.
{"formula": "Sc4AuZnC2", "space_group": "P-6m2", "property": "a calculation that gave no result", "of": {"calculation": "magnetocrystalline anisotropy", "settings": {"functional": "r2SCAN", "self-consistent": false}}, "method": {"name": "magnetocrystalline anisotropy, for the crystal as relaxed in r²SCAN", "program": "dft"}, "notes": ["The remaining notes are on the crystal's structure and ground state.", "r²SCAN can give a metal moments that are too large, or that the real one lacks, and can choose the wrong order."], "structure": {"cell": {"a": 3.358, "c": 13.878}, "sites": [["Sc", "2g", 0, 0, 0.3334], ["Sc", "2h", "1/3", "2/3", 0.1575], ["Au", "1a", 0, 0, 0], ["Zn", "1d", "1/3", "2/3", 0.5], ["C", "2i", "2/3", "1/3", 0.2459]], "relaxed_in": "r²SCAN", "starting_structure": "a calculated one from the Open Quantum Materials Database"}, "ground_state": {"method": "r²SCAN", "program": "dft", "energy_above_hull_meV_per_atom": 92, "magnetic_order": "ferromagnetic"}, "notes_on_the_results": {"notes": ["The anisotropy is not settled, since the spins' response to spin–orbit coupling could not be solved."]}, "run_times": {"this_calculation": ["r²SCAN single point with force-theorem magnetic anisotropy, stopped by an error (8 atoms, 363 k-points, spin-polarised): 29 s on 16 vCPUs (AMD EPYC)."]}}